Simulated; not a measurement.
{"formula": "HfS2", "space_group": "Fd-3m", "property": "self-trapping of a carrier as a small polaron", "of": {"carrier": "hole"}, "method": {"name": "r²SCAN supercell at one k-point, searched from several distortions in PBEsol, with the carrier's self-interaction avoided by taking its energy from an orbital of the distorted, neutral cell and its forces from a run with a twentieth of it", "program": "VASP 6.6.1, with our DFT code for the permittivities", "known_error": "In 34 cases in oxides and halides, of which only three were free holes, it agreed with measurement on whether a carrier traps itself."}, "notes": ["A starting distortion around a single atom was calculated for S, and for no other element.", "The values leave out spin–orbit coupling."], "values": {"trapping_energy_eV": 0.0}, "structure": {"origin_choice": 2, "cell": {"a": 10.359}, "sites": [["Hf", "16c", 0, 0, 0], ["S", "32e", 0.246, 0.246, 0.246]], "relaxed_in": "r²SCAN", "starting_structure": "a calculated one from the Alexandria database"}, "ground_state": {"method": "r²SCAN", "program": "our DFT code", "energy_above_hull_meV_per_atom": 9, "magnetic_order": "none"}, "notes_on_the_results": {"notes": ["The supercell has 48 atoms, and its images lie 10.4 Å apart. In that cell, at one mean-value k-point, away from Γ, VASP relaxed three starting distortions with PBEsol, and then with r²SCAN the lowest that stayed localised and the likeliest that didn't. In r²SCAN, at that k-point, the undistorted cell's highest filled orbital is 91% on S and 9% on Hf, counting only what lies within spheres about the atoms.", "No self-trapped hole was found. PBEsol kept the hole on a pair of S that were 3.53 Å apart, but in r²SCAN it spread too far to count as localised. So the trapping energy is given as 0. A large polaron, wider than the cell, isn't ruled out.", "The remaining notes are on the crystal's structure and ground state.", "The crystal lies 9 meV per atom above another structure of this formula, one from the Materials Project in space group P-3m1.", "At its size, the gap in r²SCAN is typically 20 to 40% too narrow, by our tests, and can be under half the real one."]}, "run_times": {"this_property": ["Our DFT code, r²SCAN DFPT Γ-point phonons, permittivity and Born charges with their ground state (12 atoms, 5×5×5 k-mesh, further k-points of its own for the field's response): 56 s on 16 vCPUs (AMD EPYC).", "pydefect, finite-size charge corrections, 3 runs: 2 to 4 s each on 4 vCPUs (AMD EPYC), summing to 8 s."]}}